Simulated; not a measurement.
{"formula": "HfPtSn", "space_group": "F-43m", "property": "cell", "units": {"volume": "Å³ per atom", "a": "Å"}, "notes": ["A calculated cell leaves out zero-point and thermal expansion, unless its method names them.", "The starting structure is a calculated one from the Open Quantum Materials Database, with 3 atoms in the primitive cell.", "A method without structure_from relaxed the crystal itself. Its time sums all of its runs on this crystal, with any search of magnetic orders. A method with structure_from starts from that ground state, whose runs its time leaves out, and so does one with relaxed_again_from, which then relaxes the crystal by its own method. Runs on elements and free atoms, which many crystals share, are mostly left out too. Machines differ, so like runs' times can differ severalfold. K-points are counted before symmetry."], "calculated": {"learned potentials": [{"method": "MACE-MPA-0 (a learned potential that was trained on PBE), at its own relaxed structure and not DFT's", "program": "UPET 0.3.1; MACE 0.3.16; ASE 3.30", "calculation": "a look by learned potentials", "values": {"volume": 21.63}, "vCPU_hours": 0.23, "longest_run": "The learned potentials MACE-MPA-0, PET-MAD, PET-OMat and PET-OMATPES, relaxation in each (20 atoms): 33 s on 4 vCPUs (AMD EPYC)", "time_is_shared_with": ["PET-MAD", "PET-OMATPES", "PET-OMat"]}, {"method": "PET-MAD (a learned potential that was trained on r²SCAN), at its own relaxed structure and not DFT's", "program": "UPET 0.3.1; MACE 0.3.16; ASE 3.30", "calculation": "a look by learned potentials", "values": {"volume": 21.22}, "vCPU_hours": 0.23, "longest_run": "The learned potentials MACE-MPA-0, PET-MAD, PET-OMat and PET-OMATPES, relaxation in each (20 atoms): 33 s on 4 vCPUs (AMD EPYC)", "time_is_shared_with": ["PET-OMATPES", "PET-OMat", "MACE-MPA-0"]}, {"method": "PET-OMat (a learned potential that was trained on PBE), at its own relaxed structure and not DFT's", "program": "UPET 0.3.1; MACE 0.3.16; ASE 3.30", "calculation": "a look by learned potentials", "values": {"volume": 21.63}, "vCPU_hours": 0.23, "longest_run": "The learned potentials MACE-MPA-0, PET-MAD, PET-OMat and PET-OMATPES, relaxation in each (20 atoms): 33 s on 4 vCPUs (AMD EPYC)", "time_is_shared_with": ["PET-MAD", "PET-OMATPES", "MACE-MPA-0"]}, {"method": "PET-OMATPES (a learned potential that was trained on r²SCAN), at its own relaxed structure and not DFT's", "program": "UPET 0.3.1; MACE 0.3.16; ASE 3.30", "calculation": "a look by learned potentials", "values": {"volume": 21.27}, "vCPU_hours": 0.23, "longest_run": "The learned potentials MACE-MPA-0, PET-MAD, PET-OMat and PET-OMATPES, relaxation in each (20 atoms): 33 s on 4 vCPUs (AMD EPYC)", "time_is_shared_with": ["PET-MAD", "PET-OMat", "MACE-MPA-0"]}], "the local density approximation": [{"method": "LDA", "program": "our DFT code", "values": {"volume": 20.46, "a": 6.262}, "vCPU_hours": 0.053, "longest_run": "Our DFT code, LDA relaxation (3 atoms, 5×5×5 k-mesh, 4 steps): 5 s on 4 vCPUs (AMD EPYC)"}], "GGAs": [{"method": "AM05", "program": "VASP 6.6.1", "values": {"volume": 20.83, "a": 6.299}}, {"method": "BLYP", "program": "our DFT code", "values": {"volume": 22.67, "a": 6.479}, "vCPU_hours": 0.047, "longest_run": "Our DFT code, BLYP single point with band energies (3 atoms, 7×7×7 k-mesh, bands at 72 k-points): 6 s on 4 vCPUs (AMD EPYC)"}, {"method": "PBE", "program": "VASP 6.6.1", "values": {"volume": 21.67, "a": 6.383}}, {"method": "PBE", "program": "our DFT code", "values": {"volume": 21.71, "a": 6.387}, "vCPU_hours": 0.052, "longest_run": "Our DFT code, PBE single point (3 atoms, 5×5×5 k-mesh, spin-polarised): 5 s on 4 vCPUs (AMD EPYC)"}, {"method": "PBEsol", "program": "our DFT code", "values": {"volume": 20.94, "a": 6.311}, "vCPU_hours": 0.057, "longest_run": "Our DFT code, PBEsol single point (3 atoms, 5×5×5 k-mesh, spin-polarised): 5 s on 4 vCPUs (AMD EPYC)"}, {"method": "PBEsol", "program": "VASP 6.6.1", "values": {"volume": 20.9, "a": 6.306}}, {"method": "revPBE", "program": "our DFT code", "values": {"volume": 22.01, "a": 6.416}, "vCPU_hours": 0.059, "longest_run": "Our DFT code, revPBE single point with band energies (3 atoms, 7×7×7 k-mesh, bands at 72 k-points): 6 s on 4 vCPUs (AMD EPYC)"}, {"method": "RPBE", "program": "our DFT code", "values": {"volume": 22.13, "a": 6.428}, "vCPU_hours": 0.058, "longest_run": "Our DFT code, RPBE single point with band energies (3 atoms, 7×7×7 k-mesh, bands at 72 k-points): 6 s on 4 vCPUs (AMD EPYC)"}], "GGAs with dispersion forces": [{"method": "BEEF-vdW", "program": "VASP 6.6.1", "values": {"volume": 21.87, "a": 6.402}}, {"method": "optB86b-vdW", "program": "VASP 6.6.1", "values": {"volume": 21.22, "a": 6.339}}, {"method": "optB88-vdW", "program": "VASP 6.6.1", "values": {"volume": 21.57, "a": 6.373}}, {"method": "PBE+D3", "program": "our DFT code", "values": {"volume": 21.12, "a": 6.328}, "vCPU_hours": 0.059, "longest_run": "Our DFT code, PBE+D3 single point with band energies (3 atoms, 7×7×7 k-mesh, bands at 73 k-points): 6 s on 4 vCPUs (AMD EPYC)"}, {"method": "rev-vdW-DF2", "program": "VASP 6.6.1", "values": {"volume": 21.29, "a": 6.345}}, {"method": "revPBE+D3", "program": "our DFT code", "values": {"volume": 20.89, "a": 6.306}, "vCPU_hours": 0.053, "longest_run": "Our DFT code, revPBE+D3 single point (3 atoms, 5×5×5 k-mesh, spin-polarised): 5 s on 4 vCPUs (AMD EPYC)"}, {"method": "rVV10", "program": "VASP 6.6.1", "values": {"volume": 22.19, "a": 6.433}}, {"method": "vdW-DF-cx", "program": "VASP 6.6.1", "values": {"volume": 20.99, "a": 6.315}}, {"method": "vdW-DF2", "program": "VASP 6.6.1", "values": {"volume": 23.32, "a": 6.541}}, {"method": "vdW-DF3-opt2", "program": "VASP 6.6.1", "values": {"volume": 21.22, "a": 6.339}}], "meta-GGAs": [{"method": "LAK", "program": "VASP 6.6.1", "values": {"volume": 21.95, "a": 6.41}}, {"method": "MS2", "program": "VASP 6.6.1", "values": {"volume": 20.83, "a": 6.299}}, {"method": "OFR2", "program": "VASP 6.6.1", "values": {"volume": 20.95, "a": 6.311}}, {"method": "r²SCAN", "program": "our DFT code", "values": {"volume": 21.28, "a": 6.344}, "vCPU_hours": 0.051, "longest_run": "Our DFT code, r²SCAN single point (3 atoms, 5×5×5 k-mesh, spin-polarised): 5 s on 4 vCPUs (AMD EPYC)"}, {"method": "r²SCAN", "program": "VASP 6.6.1", "values": {"volume": 21.22, "a": 6.338}}, {"method": "r²SCAN", "program": "ABINIT 10.8.3", "values": {"volume": 21.24, "a": 6.341}}, {"method": "r²SCAN+D3", "program": "our DFT code", "values": {"volume": 21.03, "a": 6.319}, "vCPU_hours": 0.048, "longest_run": "Our DFT code, r²SCAN+D3 single point (3 atoms, 5×5×5 k-mesh, spin-polarised): 5 s on 4 vCPUs (AMD EPYC)"}, {"method": "r²SCAN+D4", "program": "our DFT code", "values": {"volume": 21.15, "a": 6.332}, "vCPU_hours": 0.048, "longest_run": "Our DFT code, r²SCAN+D4 relaxation (3 atoms, 5×5×5 k-mesh, 4 steps): 6 s on 4 vCPUs (AMD EPYC)"}, {"method": "r²SCAN+rVV10", "program": "our DFT code", "values": {"volume": 21.07, "a": 6.323}, "vCPU_hours": 0.053, "longest_run": "Our DFT code, r²SCAN+rVV10 single point (3 atoms, 5×5×5 k-mesh, spin-polarised): 6 s on 4 vCPUs (AMD EPYC)"}, {"method": "SCAN", "program": "VASP 6.6.1", "values": {"volume": 20.8, "a": 6.297}}], "hybrid functionals": [{"method": "B3LYP", "program": "our DFT code", "values": {"volume": 21.99, "a": 6.414}, "vCPU_hours": 0.13, "longest_run": "Our DFT code, B3LYP relaxation (3 atoms, 5×5×5 k-mesh, 4 steps): 11 s on 16 vCPUs (AMD EPYC)"}, {"method": "HSE06", "program": "our DFT code", "values": {"volume": 21.22, "a": 6.338}, "vCPU_hours": 0.15, "longest_run": "Our DFT code, HSE06 relaxation (3 atoms, 5×5×5 k-mesh, 3 steps): 9 s on 16 vCPUs (AMD EPYC)"}, {"method": "HSE06", "program": "VASP 6.6.1", "values": {"volume": 21.08, "a": 6.324}}, {"method": "HSE06+D3", "program": "our DFT code", "values": {"volume": 20.45, "a": 6.261}, "vCPU_hours": 0.14, "longest_run": "Our DFT code, HSE06+D3 relaxation (3 atoms, 5×5×5 k-mesh, 4 steps): 10 s on 16 vCPUs (AMD EPYC)"}, {"method": "HSEsol", "program": "our DFT code", "values": {"volume": 20.74, "a": 6.291}, "vCPU_hours": 0.22, "longest_run": "Our DFT code, HSEsol relaxation (3 atoms, 5×5×5 k-mesh, 5 steps): 29 s on 16 vCPUs (AMD EPYC)"}, {"method": "PBE0", "program": "our DFT code", "values": {"volume": 21.22, "a": 6.338}, "vCPU_hours": 0.18, "longest_run": "Our DFT code, PBE0 single point (3 atoms, 6×6×6 k-mesh): 17 s on 16 vCPUs (Intel Xeon)"}, {"method": "r²SCAN0", "program": "our DFT code", "values": {"volume": 21.01, "a": 6.317}, "vCPU_hours": 0.14, "longest_run": "Our DFT code, r²SCAN0 relaxation (3 atoms, 5×5×5 k-mesh, 4 steps): 11 s on 16 vCPUs (AMD EPYC)"}, {"method": "r²SCANh", "program": "our DFT code", "values": {"volume": 21.16, "a": 6.333}, "vCPU_hours": 0.22, "longest_run": "Our DFT code, r²SCANh relaxation (3 atoms, 5×5×5 k-mesh, 4 steps): 26 s on 16 vCPUs (Intel Xeon)"}]}, "without_a_value": [{"methods": ["revTPSS in VASP"], "why": "Our set-up doesn't run it."}, {"methods": ["r²SCAN-L in VASP"], "why": "Our set-up doesn't run it."}]}